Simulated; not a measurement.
{"formula": "BaPdSb2", "space_group": "Cmcm", "property": "Mössbauer parameters", "of": {"nucleus": "121Sb"}, "method": {"name": "r²SCAN+rVV10", "program": "dft", "known_error": "In our tests its isomer shifts missed 16 measured ones by 0.5 mm/s on average, and its quadrupole couplings missed 83 measured ones of various elements, three of them Sb's, by 10% in the median."}, "notes": ["The parameters are for atoms at rest. The coupling is eQVzz, for a tabulated quadrupole moment Q of −543 mb (Stone, IAEA, INDC(NDS)-0833, 2021). A site's number counts its element's sites in the structure's order.", "The isomer shift is against InSb, from the density at the nucleus by a straight line that is fitted to measured shifts. In our tests that line put InSb itself at +0.47 mm/s, and not at zero. How well it ranks similar crystals hasn't been tested.", "Spin–orbit coupling is left out, which can move the gradients at and beside Sb. In our tests it moved some heavy elements' by next to nothing, and Bi's in Bi₂Se₃ by over half.", "Where the asymmetry is near 1, the signs and Vzz's axis say little."], "structure": {"cell": {"a": 4.912, "b": 18.556, "c": 4.913}, "sites": [["Ba", "4c", 0, 0.1068, 0.25], ["Pd", "4c", 0, 0.3132, 0.25], ["Sb", "4c", 0, 0.4572, 0.25], ["Sb", "4c", 0, 0.7495, 0.25]], "relaxed_in": "r²SCAN+rVV10", "starting_structure": "a calculated one from the Materials Project"}, "values": {"sites": {"Sb1": {"isomer_shift_mm_per_s": -0.59, "quadrupole_coupling_mm_per_s": -13.51, "Vzz_1e21_V_per_m2": 30.8, "asymmetry": 0.92, "Vzz_axis": "along c"}, "Sb2": {"isomer_shift_mm_per_s": -0.49, "quadrupole_coupling_mm_per_s": 9.71, "Vzz_1e21_V_per_m2": -22.2, "asymmetry": 0.12, "Vzz_axis": "along b"}}, "mean_isomer_shift_mm_per_s": -0.54}, "ground_state": {"method": "r²SCAN+rVV10", "program": "dft", "energy_above_hull_meV_per_atom": 0, "magnetic_order": "none"}, "notes_on_the_results": {"notes": ["By Löwdin's projections, Sb1's valence shell holds 1.61 s and 3.46 p electrons, of which the p orbital along the axis of Vzz holds 0.93 electrons, and the two across it 1.26 each on average; Sb2's valence shell holds 1.62 s and 3.39 p electrons, of which the p orbital along the axis of Vzz holds 1.28 electrons, and the two across it 1.06 each on average. These counts move charge from anions to cations, so they compare only between sites with like neighbours, and to about 0.03 electron. They can explain a change of tens of percent in a gradient, but no smaller one. In a few test crystals an s electron was worth about −19 mm/s of shift, and a p electron +1."]}, "run_times": {"this_property": ["r²SCAN+rVV10 single point with electric field gradients, 2 runs (8 atoms): 22 s (972 k-points) and 25 s (1,944 k-points) on 16 vCPUs (AMD EPYC).", "r²SCAN+rVV10 single point (8 atoms, 400 k-points): 20 s on 16 vCPUs (AMD EPYC).", "Together these used 18 vCPU-minutes."]}}